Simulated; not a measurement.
{"formula": "Ac3ZnFe2O9", "space_group": "P-3m1", "property": "band gap", "method": {"name": "HSE06, without phonons or spin–orbit coupling", "program": "dft", "known_error": "In our tests HSE06 and r²SCAN disagreed on which magnets are half-metals, as on Co₂MnSi and Co₂FeSi, and we have no test of one spin's gap against measurement."}, "notes": ["HSE06 exaggerates a metal's splitting of the spins, and can make a half-metal of one that really has no such gap, or no moments.", "The calculation keeps the crystal's symmetry, so it could miss a gap that needs orbitals or charges to order, or atoms to pair.", "The remaining notes are on the crystal's structure and ground state.", "r²SCAN+U can choose the wrong magnetic order, or give one to a crystal that really has none."], "caution": "The crystal's structure or ground state is in some doubt; see the notes after the results.", "values": {"band_gap_eV": 0.0, "gap_of_one_spin_eV": 3.47, "sizes_of_the_largest_moments_within_atomic_spheres_μB": {"Fe": 3.77}}, "structure": {"cell": {"a": 5.613, "c": 6.88}, "sites": [["Zn", "1a", 0, 0, 0], ["Fe", "2d", "1/3", "2/3", 0.3315], ["Ac", "1b", 0, 0, 0.5], ["Ac", "2d", "1/3", "2/3", 0.8377], ["O", "3f", 0.5, 0, 0.5], ["O", "6i", 0.1698, 0.8302, 0.1714]], "relaxed_in": "r²SCAN+U (U = 2.5 eV on Fe)", "starting_structure": "a calculated one from the Alexandria database"}, "ground_state": {"method": "r²SCAN+U", "program": "dft", "energy_above_hull_meV_per_atom": 12, "band_gap_eV": 0.0, "band_gap_with_spin_orbit_eV": 0.0, "magnetic_order": "ferromagnetic"}, "notes_on_the_results": {"notes": ["It is a half-metal in HSE06: the minority spin has a gap of 3.47 eV, with the Fermi level about 1.6 eV above the gap's lower edge.", "In r²SCAN+U it is a half-metal too.", "The remaining notes are on the crystal's structure and ground state.", "The Fe ions lie on a symmetry axis and, by a rough count from the net moment, may have their d level partly filled, and no run started from a Jahn–Teller distortion that alternates from ion to ion. So r²SCAN+U could have missed a gap that needs such a distortion, or an order of the orbitals or charges.", "The ground state's Fermi level lies about 0.7 eV below a gap of about 0.7 eV, with 1 hole between them for every 15 atoms.", "The crystal comes out as a metal with its U, which suits insulators: a U favours moments, and an order of charges or orbitals that would open a gap can be missed."]}, "run_times": {"this_property": ["HSE06 single point with band energies, 2 runs (15 atoms, 100 k-points, bands at 5 k-points, spin-polarised): 60 s to 1.8 min each on 32 vCPUs.", "PBEsol+U single point, 2 runs (15 atoms, 18 k-points, spin-polarised): 10 to 12 s each on 4 vCPUs (AMD EPYC).", "PBEsol+U search for the lowest filling of the orbitals (15 atoms, 18 k-points, spin-polarised, light settings): 10 s on 4 vCPUs (AMD EPYC).", "Together these used 92 vCPU-minutes."]}}